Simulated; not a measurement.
{"material": "amorphous Hf₀.₉Si₀.₁O₂ on Ge", "family": "amorphous insulators on silicon, germanium and other cubic channels", "design": {"channel": "Ge", "host": "Hf", "guest": "Si", "share": 0.1, "nitrogen": 0}, "what": "one periodic stack of amorphous Hf₀.₉Si₀.₁O₂ and Ge(001), with two interfaces", "formula": "Hf37Ge88O98Si4", "method": "A stack is periodic, with two abrupt interfaces on Ge(001), and has no native oxide, interlayer, hydrogen or fixed charge. The insulator has just enough extra anions to take the electrons of the faces' cut bonds. The insulator was melted and quenched between the faces by the learned potential PET-MAD, with every mass set to 25 u, under restraints that keep the channel whole, its back bonds free of anions, the anions apart and the film unpolarised. Then r²SCAN relaxed it for up to about eight steps at one k-point, with the channel's inner planes held, and lined up the two sides by the potentials at their atoms. The insulator's edges are medians over 6 cells of the glass alone, which PET-MAD quenched and r²SCAN relaxed. They are from PBE0 with 1/ε∞ of exact exchange, in one snapshot of PET-MAD's zero-point and 300 K vibrations. The channel's edges are HSE06's at r²SCAN's lattice, with the valence edge raised as spin–orbit coupling raises r²SCAN's. The code is our DFT code, but for the channel's lattice and spin–orbit shift and the glass's ε∞, which are VASP's.", "check_against_measurements": {"summary": "This method failed its check, against internal photoemission from one group on 12 channels and photoemission from seven groups on silicon. Between channels, a change in the insulator's conduction edge over the channel's valence edge was 0.68 eV off (root mean square), where 0.5 was allowed and predicting no change gives 0.70. A change of insulator was 0.69 eV off for electrons, against 0.64, and 0.87 for holes, against 0.92. Without silica, both were about twice as far off as predicting no change. Against internal photoemission, the conduction edges of insulators other than silica lay 0.5 eV too low on silicon, on average, and 0.5 eV too high on germanium. Barriers for holes were 0.7 eV too high on average, and Al₂O₃'s and HfO₂'s on silicon 0.9 to 2.3 eV too high. Nine of the alloy channels weren't compared, SiGe among them. The channel's gap, which the barrier for electrons subtracts, is unchecked, as are the density, the permittivity and the bonds.", "properties": {}}, "caveats": ["The potential feels no long-range field, and it sets where the ions near the interface end up, and so the interface's dipole. Melting eight pairs again in r²SCAN moved their mean barriers by up to 0.7 eV, and the standard errors leave that out.", "A stack has a gap if r²SCAN gives it over 0.3 eV at its one k-point. The others are averaged in, and the mean is unsound if they are the majority.", "By our own rule, a cell is partly crystallised if its cations' strongest Bragg peak is over half a perfect crystal's. Glassy ones have 0.15 to 0.4 of it, and some lie between.", "The hybrid's gaps of these glasses can miss those of real films by about 2 eV either way. Silica's is 9.9 eV against a measured 8.9 (Afanas'ev and Stesmans, 2000)."], "against_photoemission": "This very pair wasn't compared. In the check's HfO₂ on Ge, the insulator's conduction edge over the channel's valence edge is 0.52 eV above one group's measured value, and the barrier for holes is within 0.1 eV of what follows from that group's gap of the insulator. This design may miss by another amount.", "this_stack": {"electron_barrier_ev": 2.675, "hole_barrier_ev": 3.185, "r2scan_gap_at_one_k_point_ev": 0.872}, "mean_of_all_stacks": {"electron_barrier_ev": 2.826, "hole_barrier_ev": 3.035, "percent_with_a_gap": 90.0}, "partly_crystallised": false, "strongest_bragg_peak_of_the_cations": 0.228, "mean_atom_of_the_channel_faces": {"bonds_to_insulator_anions": 2.0, "bonds_to_insulator_cations": 0.0, "bonds_along_the_face": 0.0, "share_with_under_four_bonds": 0.0}, "largest_force_left_ev_angstrom": 0.057, "quench_ps": 13.8, "structure_from_learned_potential": {"lattice_angstrom": [[11.361, 0.0, 0.0], [0.0, 11.361, 0.0], [0.0, 0.0, 31.615]], "sites_fractional": [["Ge", 0.9884, 0.9734, 0.4553], ["Ge", 0.2738, 0.2641, 0.4473], ["Ge", 0.0088, 0.5356, 0.4501], ["Ge", 0.2212, 0.7374, 0.4497], ["Ge", 0.5122, 0.0319, 0.4493], ["Ge", 0.7276, 0.2381, 0.447], ["Ge", 0.4855, 0.4667, 0.452], ["Ge", 0.7678, 0.768, 0.4516], ["Ge", 0.1222, 0.3808, 0.4096], ["Ge", 0.3787, 0.132, 0.4], ["Ge", 0.12, 0.8739, 0.4028], ["Ge", 0.3742, 0.622, 0.4109], ["Ge", 0.62, 0.3741, 0.4012], ["Ge", 0.8807, 0.124, 0.4097], ["Ge", 0.6207, 0.8769, 0.409], ["Ge", 0.8736, 0.6352, 0.4022], ["Ge", 0.0018, 0.2512, 0.363], ["Ge", 0.2497, 0.0005, 0.36], ["Ge", 0.9989, 0.7526, 0.3573], ["Ge", 0.2498, 0.5008, 0.3624], ["Ge", 0.5019, 0.2512, 0.3559], ["Ge", 0.7508, 0.0, 0.3627], ["Ge", 0.4982, 0.7482, 0.3635], ["Ge", 0.7505, 0.502, 0.3601], ["Ge", 0.125, 0.125, 0.3144], ["Ge", 0.375, 0.375, 0.3144], ["Ge", 0.125, 0.625, 0.3144], ["Ge", 0.375, 0.875, 0.3144], ["Ge", 0.625, 0.125, 0.3144], ["Ge", 0.875, 0.375, 0.3144], ["Ge", 0.625, 0.625, 0.3144], ["Ge", 0.875, 0.875, 0.3144], ["Ge", 0.0, 0.0, 0.2695], ["Ge", 0.25, 0.25, 0.2695], ["Ge", 0.0, 0.5, 0.2695], ["Ge", 0.25, 0.75, 0.2695], ["Ge", 0.5, 0.0, 0.2695], ["Ge", 0.75, 0.25, 0.2695], ["Ge", 0.5, 0.5, 0.2695], ["Ge", 0.75, 0.75, 0.2695], ["Ge", 0.125, 0.375, 0.2246], ["Ge", 0.375, 0.125, 0.2246], ["Ge", 0.125, 0.875, 0.2246], ["Ge", 0.375, 0.625, 0.2246], ["Ge", 0.625, 0.375, 0.2246], ["Ge", 0.875, 0.125, 0.2246], ["Ge", 0.625, 0.875, 0.2246], ["Ge", 0.875, 0.625, 0.2246], ["Ge", 0.0, 0.25, 0.1797], ["Ge", 0.25, 0.0, 0.1797], ["Ge", 0.0, 0.75, 0.1797], ["Ge", 0.25, 0.5, 0.1797], ["Ge", 0.5, 0.25, 0.1797], ["Ge", 0.75, 0.0, 0.1797], ["Ge", 0.5, 0.75, 0.1797], ["Ge", 0.75, 0.5, 0.1797], ["Ge", 0.125, 0.125, 0.1348], ["Ge", 0.375, 0.375, 0.1348], ["Ge", 0.125, 0.625, 0.1348], ["Ge", 0.375, 0.875, 0.1348], ["Ge", 0.625, 0.125, 0.1348], ["Ge", 0.875, 0.375, 0.1348], ["Ge", 0.625, 0.625, 0.1348], ["Ge", 0.875, 0.875, 0.1348], ["Ge", 0.0001, 0.0035, 0.0926], ["Ge", 0.2546, 0.2445, 0.0875], ["Ge", 0.0019, 0.4959, 0.0884], ["Ge", 0.2527, 0.7493, 0.089], ["Ge", 0.5003, 0.9987, 0.0865], ["Ge", 0.7498, 0.2488, 0.0874], ["Ge", 0.5028, 0.4948, 0.09], ["Ge", 0.7506, 0.7469, 0.0896], ["Ge", 0.1273, 0.3703, 0.0439], ["Ge", 0.3726, 0.1149, 0.0377], ["Ge", 0.1257, 0.8835, 0.0489], ["Ge", 0.3782, 0.619, 0.0463], ["Ge", 0.6188, 0.3677, 0.0415], ["Ge", 0.8783, 0.1187, 0.0459], ["Ge", 0.6297, 0.8715, 0.0436], ["Ge", 0.8718, 0.617, 0.0444], ["Ge", 0.0198, 0.224, 0.0017], ["Ge", 0.2187, 0.0086, 0.9923], ["Ge", 0.9864, 0.7697, 0.01], ["Ge", 0.2682, 0.483, 0.0004], ["Ge", 0.4749, 0.2636, 0.9939], ["Ge", 0.7823, 0.9707, 0.0009], ["Ge", 0.5205, 0.7244, 0.0029], ["Ge", 0.7251, 0.5136, 0.9982], ["O", 0.8203, 0.5833, 0.7404], ["Hf", 0.1096, 0.6572, 0.9197], ["O", 0.6711, 0.9085, 0.7883], ["O", 0.3258, 0.1068, 0.7801], ["O", 0.7927, 0.87, 0.6875], ["O", 0.8113, 0.4874, 0.8647], ["O", 0.8047, 0.9076, 0.559], ["O", 0.4452, 0.241, 0.7012], ["Si", 0.6915, 0.0269, 0.7605], ["O", 0.0943, 0.0391, 0.7359], ["O", 0.5527, 0.0335, 0.6304], ["Hf", 0.339, 0.5176, 0.8955], ["O", 0.0021, 0.2239, 0.787], ["Hf", 0.9383, 0.1791, 0.6317], ["O", 0.2666, 0.4693, 0.6641], ["O", 0.3744, 0.4986, 0.7464], ["O", 0.237, 0.5413, 0.9498], ["Hf", 0.1205, 0.7377, 0.7372], ["Hf", 0.7691, 0.4044, 0.7215], ["Hf", 0.0782, 0.4135, 0.6674], ["O", 0.6191, 0.7305, 0.7069], ["Si", 0.299, 0.6099, 0.6589], ["Hf", 0.9625, 0.961, 0.5658], ["O", 0.2385, 0.6772, 0.621], ["O", 0.0928, 0.2359, 0.6585], ["O", 0.3953, 0.563, 0.8342], ["O", 0.936, 0.3582, 0.6251], ["O", 0.0299, 0.9705, 0.8241], ["O", 0.4435, 0.7753, 0.959], ["O", 0.7538, 0.1959, 0.6224], ["O", 0.594, 0.3891, 0.8475], ["Hf", 0.186, 0.9995, 0.7905], ["O", 0.0676, 0.8162, 0.68], ["O", 0.0873, 0.5667, 0.7159], ["O", 0.3157, 0.0184, 0.5671], ["O", 0.7697, 0.378, 0.7864], ["O", 0.6955, 0.2556, 0.705], ["O", 0.6379, 0.1379, 0.8785], ["O", 0.4182, 0.1428, 0.8681], ["Hf", 0.2527, 0.0031, 0.5106], ["Hf", 0.9861, 0.1768, 0.8456], ["O", 0.5529, 0.8653, 0.5496], ["Hf", 0.4728, 0.1677, 0.7555], ["O", 0.6327, 0.1228, 0.4641], ["O", 0.7553, 0.5118, 0.6653], ["O", 0.8894, 0.8669, 0.9818], ["O", 0.9506, 0.2953, 0.9601], ["Hf", 0.4931, 0.018, 0.5655], ["O", 0.9398, 0.3642, 0.7089], ["O", 0.2635, 0.8391, 0.4884], ["Hf", 0.9476, 0.9495, 0.6999], ["Hf", 0.7094, 0.2612, 0.8324], ["O", 0.655, 0.6912, 0.8887], ["O", 0.5975, 0.1537, 0.5549], ["Hf", 0.0387, 0.2113, 0.727], ["O", 0.7624, 0.896, 0.8638], ["O", 0.1173, 0.1205, 0.9767], ["O", 0.9738, 0.9968, 0.6288], ["O", 0.6429, 0.594, 0.8119], ["Hf", 0.4557, 0.4235, 0.6883], ["O", 0.4465, 0.8716, 0.6914], ["O", 0.9705, 0.0585, 0.8985], ["O", 0.1163, 0.6352, 0.4712], ["Hf", 0.3907, 0.8625, 0.9107], ["O", 0.9781, 0.5501, 0.928], ["O", 0.0406, 0.5423, 0.6224], ["Hf", 0.5106, 0.4816, 0.7948], ["Hf", 0.7887, 0.0436, 0.8941], ["O", 0.8324, 0.0131, 0.7529], ["O", 0.4732, 0.8235, 0.8556], ["O", 0.2236, 0.1603, 0.4841], ["O", 0.2904, 0.7092, 0.8902], ["Hf", 0.6053, 0.2009, 0.6566], ["O", 0.4632, 0.7307, 0.7821], ["O", 0.047, 0.802, 0.8923], ["Hf", 0.6359, 0.7707, 0.8344], ["O", 0.7404, 0.0381, 0.954], ["O", 0.6048, 0.0379, 0.719], ["O", 0.0483, 0.8119, 0.5743], ["O", 0.3786, 0.3631, 0.471], ["O", 0.155, 0.543, 0.8695], ["O", 0.9115, 0.1251, 0.6916], ["O", 0.0332, 0.3456, 0.869], ["Hf", 0.3084, 0.2428, 0.838], ["O", 0.1003, 0.7204, 0.9777], ["O", 0.1658, 0.3373, 0.7245], ["O", 0.3628, 0.3673, 0.9836], ["Hf", 0.0652, 0.7213, 0.6253], ["Si", 0.5137, 0.1276, 0.9052], ["Hf", 0.6962, 0.7783, 0.5641], ["Hf", 0.7477, 0.5044, 0.5158], ["O", 0.308, 0.3521, 0.8838], ["O", 0.8339, 0.2534, 0.8783], ["O", 0.9738, 0.8308, 0.7542], ["O", 0.7686, 0.6107, 0.5679], ["O", 0.6367, 0.1446, 0.7859], ["O", 0.4928, 0.5084, 0.9202], ["O", 0.1965, 0.6444, 0.788], ["Si", 0.0935, 0.4476, 0.8399], ["Hf", 0.6464, 0.5237, 0.8936], ["O", 0.6525, 0.7837, 0.6248], ["O", 0.8768, 0.8708, 0.47], ["O", 0.4431, 0.5994, 0.666], ["O", 0.4338, 0.0225, 0.4977], ["O", 0.6314, 0.6302, 0.9819], ["O", 0.5824, 0.4939, 0.494], ["Hf", 0.7527, 0.226, 0.557], ["O", 0.2432, 0.8485, 0.7674], ["O", 0.8301, 0.0913, 0.8291], ["O", 0.7599, 0.3057, 0.4963], ["O", 0.5836, 0.4585, 0.7318], ["Hf", 0.8687, 0.906, 0.8059], ["Hf", 0.3223, 0.7408, 0.8226], ["Hf", 0.8556, 0.5128, 0.6134], ["O", 0.003, 0.5055, 0.8062], ["O", 0.4423, 0.3045, 0.7929], ["Hf", 0.7793, 0.6833, 0.6898], ["O", 0.1949, 0.3834, 0.8103], ["O", 0.4931, 0.9991, 0.9247], ["O", 0.8862, 0.6863, 0.6386], ["Hf", 0.1134, 0.9546, 0.8873], ["O", 0.0577, 0.9908, 0.5074], ["O", 0.7219, 0.6969, 0.4984], ["Hf", 0.6072, 0.8967, 0.6697], ["Hf", 0.2027, 0.4837, 0.7566], ["O", 0.1675, 0.1308, 0.8468], ["O", 0.7458, 0.4575, 0.9449], ["O", 0.9117, 0.1436, 0.5652], ["Hf", 0.9026, 0.4026, 0.9145], ["O", 0.519, 0.228, 0.9419], ["Hf", 0.4476, 0.7233, 0.7201], ["O", 0.7643, 0.3988, 0.5688], ["O", 0.2379, 0.9499, 0.9377], ["O", 0.8243, 0.7333, 0.8139], ["Hf", 0.8313, 0.5585, 0.8058], ["O", 0.2514, 0.9051, 0.8476], ["O", 0.2738, 0.6896, 0.702], ["O", 0.9082, 0.505, 0.4909], ["O", 0.5413, 0.3538, 0.6401]]}, "structure_after_r2scan": {"lattice_angstrom": [[11.361, 0.0, 0.0], [0.0, 11.361, 0.0], [0.0, 0.0, 31.615]], "sites_fractional": [["Ge", 0.9896, 0.9746, 0.4539], ["Ge", 0.2756, 0.2675, 0.4462], ["Ge", 0.0107, 0.5393, 0.4497], ["Ge", 0.2234, 0.7386, 0.4486], ["Ge", 0.5148, 0.0351, 0.449], ["Ge", 0.7275, 0.2377, 0.4455], ["Ge", 0.4857, 0.468, 0.45], ["Ge", 0.77, 0.7735, 0.4518], ["Ge", 0.1222, 0.3827, 0.4099], ["Ge", 0.3796, 0.1336, 0.4], ["Ge", 0.1212, 0.8737, 0.4024], ["Ge", 0.3756, 0.6236, 0.4105], ["Ge", 0.6203, 0.374, 0.4004], ["Ge", 0.8823, 0.1261, 0.4095], ["Ge", 0.6214, 0.8787, 0.4094], ["Ge", 0.8742, 0.6377, 0.4027], ["Ge", 0.0031, 0.2526, 0.3622], ["Ge", 0.2505, 0.0009, 0.3594], ["Ge", 0.9989, 0.7533, 0.3566], ["Ge", 0.2505, 0.5018, 0.362], ["Ge", 0.5025, 0.2512, 0.3551], ["Ge", 0.7516, 0.001, 0.3624], ["Ge", 0.4996, 0.7493, 0.3626], ["Ge", 0.7518, 0.5029, 0.3595], ["Ge", 0.125, 0.125, 0.3144], ["Ge", 0.375, 0.375, 0.3144], ["Ge", 0.125, 0.625, 0.3144], ["Ge", 0.375, 0.875, 0.3144], ["Ge", 0.625, 0.125, 0.3144], ["Ge", 0.875, 0.375, 0.3144], ["Ge", 0.625, 0.625, 0.3144], ["Ge", 0.875, 0.875, 0.3144], ["Ge", 0.0, 0.0, 0.2695], ["Ge", 0.25, 0.25, 0.2695], ["Ge", 0.0, 0.5, 0.2695], ["Ge", 0.25, 0.75, 0.2695], ["Ge", 0.5, 0.0, 0.2695], ["Ge", 0.75, 0.25, 0.2695], ["Ge", 0.5, 0.5, 0.2695], ["Ge", 0.75, 0.75, 0.2695], ["Ge", 0.125, 0.375, 0.2246], ["Ge", 0.375, 0.125, 0.2246], ["Ge", 0.125, 0.875, 0.2246], ["Ge", 0.375, 0.625, 0.2246], ["Ge", 0.625, 0.375, 0.2246], ["Ge", 0.875, 0.125, 0.2246], ["Ge", 0.625, 0.875, 0.2246], ["Ge", 0.875, 0.625, 0.2246], ["Ge", 0.0, 0.25, 0.1797], ["Ge", 0.25, 0.0, 0.1797], ["Ge", 0.0, 0.75, 0.1797], ["Ge", 0.25, 0.5, 0.1797], ["Ge", 0.5, 0.25, 0.1797], ["Ge", 0.75, 0.0, 0.1797], ["Ge", 0.5, 0.75, 0.1797], ["Ge", 0.75, 0.5, 0.1797], ["Ge", 0.125, 0.125, 0.1348], ["Ge", 0.375, 0.375, 0.1348], ["Ge", 0.125, 0.625, 0.1348], ["Ge", 0.375, 0.875, 0.1348], ["Ge", 0.625, 0.125, 0.1348], ["Ge", 0.875, 0.375, 0.1348], ["Ge", 0.625, 0.625, 0.1348], ["Ge", 0.875, 0.875, 0.1348], ["Ge", 0.0012, 0.0031, 0.0925], ["Ge", 0.2535, 0.2449, 0.0879], ["Ge", 0.9996, 0.4975, 0.0887], ["Ge", 0.2517, 0.75, 0.0895], ["Ge", 0.4998, 0.9991, 0.0871], ["Ge", 0.7486, 0.2496, 0.088], ["Ge", 0.5015, 0.4954, 0.0892], ["Ge", 0.7492, 0.7464, 0.0892], ["Ge", 0.126, 0.3718, 0.0444], ["Ge", 0.3697, 0.1137, 0.038], ["Ge", 0.1246, 0.881, 0.0481], ["Ge", 0.3744, 0.6205, 0.0455], ["Ge", 0.6171, 0.3655, 0.0404], ["Ge", 0.8772, 0.1196, 0.0465], ["Ge", 0.6276, 0.8729, 0.0432], ["Ge", 0.8682, 0.6148, 0.0432], ["Ge", 0.0181, 0.226, 0.0031], ["Ge", 0.2155, 0.0088, 0.9921], ["Ge", 0.9826, 0.7683, 0.0104], ["Ge", 0.2672, 0.481, 0.0005], ["Ge", 0.4703, 0.2613, 0.994], ["Ge", 0.7821, 0.9727, 0.0017], ["Ge", 0.5155, 0.7277, 0.0028], ["Ge", 0.7188, 0.5129, 0.9968], ["O", 0.8034, 0.588, 0.7383], ["Hf", 0.103, 0.6529, 0.9182], ["O", 0.6716, 0.9148, 0.7951], ["O", 0.3399, 0.1017, 0.7771], ["O", 0.789, 0.872, 0.6876], ["O", 0.7962, 0.4548, 0.86], ["O", 0.7963, 0.9116, 0.5608], ["O", 0.4371, 0.2437, 0.6972], ["Si", 0.6898, 0.0295, 0.7654], ["O", 0.0917, 0.0475, 0.7384], ["O", 0.5469, 0.038, 0.6311], ["Hf", 0.3336, 0.5113, 0.8956], ["O", 0.9749, 0.2369, 0.786], ["Hf", 0.9327, 0.1796, 0.6301], ["O", 0.2573, 0.4713, 0.6612], ["O", 0.3589, 0.4918, 0.7432], ["O", 0.2302, 0.5373, 0.9498], ["Hf", 0.1166, 0.7379, 0.7361], ["Hf", 0.7533, 0.4076, 0.7175], ["Hf", 0.0692, 0.4139, 0.6661], ["O", 0.6086, 0.7404, 0.7083], ["Si", 0.2893, 0.612, 0.6553], ["Hf", 0.9562, 0.9638, 0.5633], ["O", 0.2297, 0.6811, 0.6177], ["O", 0.0835, 0.236, 0.6585], ["O", 0.3814, 0.5535, 0.8339], ["O", 0.936, 0.3601, 0.6216], ["O", 0.0381, 0.9688, 0.8234], ["O", 0.4396, 0.7768, 0.9581], ["O", 0.7519, 0.2088, 0.6211], ["O", 0.5801, 0.3879, 0.8453], ["Hf", 0.1966, 0.9999, 0.7884], ["O", 0.0601, 0.8193, 0.6792], ["O", 0.0774, 0.5681, 0.7158], ["O", 0.3124, 0.0229, 0.5665], ["O", 0.7523, 0.3872, 0.7817], ["O", 0.6721, 0.259, 0.7016], ["O", 0.6407, 0.1443, 0.8784], ["O", 0.4184, 0.1445, 0.8663], ["Hf", 0.2527, 0.006, 0.5095], ["Hf", 0.9897, 0.1736, 0.8428], ["O", 0.5466, 0.8663, 0.5541], ["Hf", 0.4799, 0.1745, 0.7514], ["O", 0.6361, 0.1226, 0.4659], ["O", 0.7465, 0.5138, 0.6618], ["O", 0.888, 0.8684, 0.983], ["O", 0.9467, 0.2994, 0.9621], ["Hf", 0.4877, 0.0223, 0.5653], ["O", 0.9238, 0.3653, 0.706], ["O", 0.2648, 0.8432, 0.4868], ["Hf", 0.9415, 0.9493, 0.7004], ["Hf", 0.7103, 0.2778, 0.8334], ["O", 0.6706, 0.6905, 0.8951], ["O", 0.5901, 0.1647, 0.56], ["Hf", 0.0242, 0.2138, 0.7271], ["O", 0.7755, 0.8956, 0.8679], ["O", 0.1168, 0.1238, 0.9783], ["O", 0.9726, 0.0006, 0.6257], ["O", 0.6375, 0.5962, 0.8196], ["Hf", 0.4411, 0.4242, 0.6857], ["O", 0.4361, 0.8773, 0.6898], ["O", 0.9791, 0.0594, 0.898], ["O", 0.119, 0.6375, 0.471], ["Hf", 0.3886, 0.8577, 0.9078], ["O", 0.9676, 0.548, 0.9212], ["O", 0.0341, 0.5472, 0.6227], ["Hf", 0.5008, 0.4937, 0.7916], ["Hf", 0.7949, 0.0521, 0.895], ["O", 0.8287, 0.0103, 0.7537], ["O", 0.4751, 0.8039, 0.8538], ["O", 0.228, 0.163, 0.4835], ["O", 0.2853, 0.7045, 0.8897], ["Hf", 0.5939, 0.213, 0.6486], ["O", 0.4489, 0.6925, 0.7778], ["O", 0.045, 0.7996, 0.8908], ["Hf", 0.6528, 0.7763, 0.8426], ["O", 0.7445, 0.0431, 0.9548], ["O", 0.5992, 0.0301, 0.7247], ["O", 0.037, 0.8127, 0.5722], ["O", 0.3814, 0.364, 0.4703], ["O", 0.1527, 0.5384, 0.8689], ["O", 0.9035, 0.1232, 0.6903], ["O", 0.0295, 0.3417, 0.8692], ["Hf", 0.3151, 0.2472, 0.8345], ["O", 0.0893, 0.7134, 0.9762], ["O", 0.1501, 0.3388, 0.7237], ["O", 0.3634, 0.369, 0.9821], ["Hf", 0.0569, 0.7265, 0.6239], ["Si", 0.5145, 0.1247, 0.9029], ["Hf", 0.6913, 0.7802, 0.5666], ["Hf", 0.7466, 0.5117, 0.5138], ["O", 0.3039, 0.3471, 0.8829], ["O", 0.8371, 0.241, 0.8794], ["O", 0.9741, 0.8343, 0.7544], ["O", 0.761, 0.613, 0.5676], ["O", 0.6419, 0.1554, 0.7866], ["O", 0.4909, 0.5138, 0.9183], ["O", 0.1865, 0.6432, 0.7875], ["Si", 0.0866, 0.4444, 0.84], ["Hf", 0.6415, 0.5242, 0.8902], ["O", 0.6531, 0.7812, 0.6289], ["O", 0.8771, 0.8768, 0.4715], ["O", 0.4331, 0.6044, 0.6636], ["O", 0.4374, 0.0233, 0.4981], ["O", 0.626, 0.6313, 0.984], ["O", 0.5835, 0.5004, 0.4914], ["Hf", 0.7494, 0.2317, 0.5545], ["O", 0.2477, 0.844, 0.766], ["O", 0.8372, 0.0814, 0.8294], ["O", 0.7591, 0.3092, 0.4944], ["O", 0.5709, 0.469, 0.7281], ["Hf", 0.8737, 0.9064, 0.8066], ["Hf", 0.32, 0.7307, 0.8215], ["Hf", 0.8517, 0.5142, 0.6113], ["O", 0.9923, 0.5049, 0.8079], ["O", 0.4385, 0.3116, 0.7886], ["Hf", 0.7626, 0.688, 0.685], ["O", 0.1859, 0.3809, 0.8095], ["O", 0.4982, 0.9907, 0.9184], ["O", 0.8792, 0.6903, 0.6366], ["Hf", 0.1143, 0.9492, 0.8857], ["O", 0.0583, 0.9957, 0.5062], ["O", 0.7226, 0.7041, 0.499], ["Hf", 0.5985, 0.9049, 0.672], ["Hf", 0.1908, 0.4826, 0.7565], ["O", 0.1721, 0.136, 0.8385], ["O", 0.7394, 0.4578, 0.943], ["O", 0.9046, 0.1464, 0.5631], ["Hf", 0.8958, 0.3951, 0.9139], ["O", 0.5113, 0.2167, 0.9426], ["Hf", 0.4356, 0.7245, 0.7166], ["O", 0.7638, 0.4027, 0.5664], ["O", 0.2372, 0.9502, 0.9375], ["O", 0.8234, 0.7311, 0.8144], ["Hf", 0.8218, 0.5565, 0.8024], ["O", 0.2581, 0.9031, 0.8476], ["O", 0.262, 0.6909, 0.6984], ["O", 0.9087, 0.5108, 0.4907], ["O", 0.5256, 0.3646, 0.6351]]}, "definitions": "The barrier for holes is the channel's valence edge less the insulator's, and that for electrons is the insulator's conduction edge less the channel's. By our own rule, the glass's valence edge passes over one filled level for every 20 anions, which in oxides usually puts it 0.2 to 0.7 eV under the highest, and with nitrogen can put it further. Its conduction edge passes over up to as many empty levels that are spread over fewer than ten atoms.", "run_times": ["r²SCAN and HSE06 on the channel's crystal in our DFT code (8 atoms): 44 s on 16 vCPUs (Intel Xeon).", "melt, quench and vibrations of the glass with PET-MAD, 6 runs (99 atoms): 1,576 to 2,757 s each on 4 vCPUs (AMD EPYC).", "r²SCAN relaxation of the glass in our DFT code, 6 runs (99 atoms): 158 to 299 s each on 16 vCPUs (AMD EPYC, Intel Xeon).", "levels of the glass in our DFT code, once with HSE06 and twice with dielectric-dependent PBE0, 6 runs (99 atoms): 419 to 753 s each on 16 vCPUs (AMD EPYC, Intel Xeon).", "melt and quench of the insulator on the channel with PET-MAD, 10 runs (227 atoms): 468 to 1,348 s each on 16 vCPUs (AMD EPYC, Intel Xeon).", "r²SCAN relaxation of the stack in our DFT code, 10 runs (227 atoms): 313 to 645 s each on 16 vCPUs (AMD EPYC, Intel Xeon)."]}